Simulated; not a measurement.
{"formula": "CaCu3S3", "space_group": "R-3", "property": "band gap", "method": {"name": "HSE06, without phonons or spin–orbit coupling", "program": "dft", "known_error": "In our tests HSE06 closed several narrow gaps, of up to 0.3 eV, and an optical one of 0.75 eV. A zero can also be false where the real crystal has a lower symmetry."}, "notes": ["The calculation keeps the crystal's symmetry, so it could miss a gap that needs orbitals or charges to order, or atoms to pair."], "values": {"band_gap_eV": 0.0}, "structure": {"cell": {"a": 6.604, "c": 19.872}, "sites": [["Ca", "6c", 0, 0, 0.1665], ["Cu", "18f", 0.0005, 0.3347, 0.2893], ["S", "18f", 0.0005, 0.3325, 0.7444]], "relaxed_in": "r²SCAN", "starting_structure": "a calculated one from the Alexandria database"}, "ground_state": {"method": "r²SCAN", "program": "dft", "energy_above_hull_meV_per_atom": 33, "band_gap_eV": 0.0, "magnetic_order": "none"}, "run_times": {"this_property": ["HSE06 single point with band energies (14 atoms, 4×4×4 k-mesh, bands at 4 k-points): 43 s on 16 vCPUs (AMD EPYC).", "HSE06 single point (14 atoms, 4×4×4 k-mesh): 27 s on 16 vCPUs (AMD EPYC).", "Together these used 19 vCPU-minutes."]}}